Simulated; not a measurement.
{"property": "hyperfine couplings of a paramagnetic defect, as ESR and ENDOR would see them", "host": "Hf₀.₅Zr₀.₅O₂ in hafnia's polar orthorhombic form, with Hf and Zr in alternate (001) planes", "formula": "HfZrO4", "defect": "Mg on a site of Hf next to Y on a site of Hf", "symbol": "Mg_Hf–Y_Hf", "charge": 0, "spin_S": "1/2", "method": "Every coupling is calculated by DFT, and not measured, in the plane-wave PAW program VASP 6.6.1 (a patched build), with the tensors as in Szász, Hornos, Marsman and Gali (Phys. Rev. B 88, 075202). Each is under its method's name: the screened hybrid HSE06; DD-PBE0, an unscreened hybrid with a share of 1/ε∞ = 0.205 of exact exchange (with ε∞ from r²SCAN in our DFT code); the meta-GGA r²SCAN; or the GGA PBEsol. With less exact exchange a trapped carrier tends to spread further. The cell has 144 sites, on r²SCAN's lattice from our DFT code, with the Γ point alone, a cutoff of 405 eV and the PAW files Hf_sv, Mg_pv, O, Y_sv and Zr_sv_GW. The starting structure and the spin came from an earlier search over sites, shapes and spins, in r²SCAN and HSE06 in our DFT code. HSE06 relaxed it at that spin, aiming at forces under 0.05 eV/Å. Each method was then made self-consistent at that one structure and spin, from HSE06's orbitals. The contact term includes VASP's perturbative term for the core's polarisation at O, which VASP finds with a GGA's potential in every method. It leaves out the frozen core's polarisation at Hf, Mg, Y and Zr. No quadrupole coupling is given for Hf, as the field gradient there depends too much on the PAW file or on spin–orbit coupling. The calculation is scalar-relativistic, with no spin–orbit coupling, and so has no g shift and no orbital term. It has no vibrations either. Nuclear spins, moments and abundances are from EasySpin's table, after Stone (IAEA INDC(NDS)-0658 and 0650).", "lab_check": "For nuclei other than transition-metal guests' own, the method passed its check against 73 measured couplings of 45 centres: HSE06's median error in a coupling's size was 7%, with 65 within 30%. DD-PBE0's was 7%, r²SCAN's 10% and PBEsol's 19%. HSE06's median error in 16 measured quadrupole couplings' sizes was 8%, and 58 of 71 centres had the point group of their source's model. Signs weren't checked, and many of the measured values were read from abstracts or from others' tables. Another 8 measured centres have no finished calculation.", "known_error": "In tests in HSE06 on a few centres, the largest coupling of the atom with the most spin changed by up to 7% in a cell twice as large (5 centres, in SiC, AlN, Si₃N₄ and HfO₂), by up to 3% with a higher cutoff and finer grids (9 centres), and by under 1% when relaxed further (10). In the first two of those tests, weaker couplings changed by up to 11% and 6%. All of those were at the Γ point. For five more centres in smaller cells of InGaZnO₄, In₂O₃ and ZnO, three of them at a mean-value point, the higher cutoff and finer grids changed none by over 4%. In narrower gaps the spin reaches further, and the errors are larger: for Se⁺ in Si, in PBEsol, 512 sites on a mesh changed the nearest Si's coupling by about 20%, and a weaker one by over a factor of two. Each PAW file was tested on a few small radicals or free ions, against all-electron X2C in PySCF in the same functional, with the coupling's operator by our own code. Each isotope below has VASP's error in a for the worst test with s-like spin, and for the worst with pure p or d spin, whose a comes from polarisation alone, where there was such a test. Those errors are percentages of the all-electron HSE06 value, and a positive one lies on the side away from zero. With p or d spin, much of r²SCAN's and PBEsol's difference from HSE06 in a is this error in the core's treatment, so b and the atoms' spins compare the functionals more fairly. The field gradients weren't tested in that way. Quadrupole couplings of B, Zn, Ga, Ge and In may be somewhat off. Searching 61 defects again, with three times the random moves, found a lower state at 7 of their 183 stable charges (4%).", "definitions": "Couplings are for H = S·A·I, with the state's whole spin S, and include the sign of the isotope's magnetic moment. The isotropic part a is the contact term. The axial part b is half of the dipolar principal value of largest size, so an axial tensor has a + 2b along its axis and a − b across it. At g = 2, 28.0 MHz splits a line by 1 mT. Vzz is the electric field gradient's principal value of largest size, and η is |Vxx − Vyy|/|Vzz|. In the methods other than HSE06, b and Vzz are from the principal values whose axes lie nearest to HSE06's. An atom's spin is the net spin, in electrons, of all the space that is nearer to it than to any other atom, so a vacancy's is shared among its neighbours. The parts by angular momentum are those within its PAW sphere, which misses much of a diffuse orbital and can take in some of a neighbour's. Places are in Å from the defect's middle. They and the axes are in the Cartesian frame of the primitive cell below. A small v is a vacancy.", "notes": ["The search met a lower state, at this charge or another, in which the host had rearranged further or another defect had formed. That state wasn't taken as a start.", "A small a of Zr is rough, and wasn't used in finding the point group. The couplings were calculated with VASP's fine grid doubled. "], "structure_in_HSE06": {"in_words": "One Y lies on a 7-fold site of Hf, with 7 O at 2.14 to 3.00 Å. One Mg lies 0.44 Å from a 7-fold site of Hf, with 6 O at 1.98 to 2.32 Å. Those two atoms are 4.09 Å apart. Of the host's other atoms, these have drawn together: O–O from 2.72 to 1.48 Å and O–Hf from 3.44 to 2.63 Å.", "atoms_as_element_x_y_z_spin": ["Y -1.32 1.56 0.07 0.00", "Mg 1.32 -1.56 -0.07 0.00", "O -0.02 -2.16 1.25 0.00", "O 1.40 0.32 -0.75 0.00", "O 2.53 -2.56 -1.35 0.00", "O 2.66 -2.43 1.24 0.01", "O -0.23 -2.22 -1.34 0.00", "O -2.07 -0.26 -0.78 0.00", "O -2.70 2.65 1.30 0.00", "O -0.07 2.83 -1.29 0.00", "O -0.54 0.51 1.91 0.03", "O 2.85 0.06 -0.75 0.00", "O 0.01 3.01 1.31 0.00", "O -2.88 2.63 -1.30 0.00", "O 1.92 -0.23 2.60 0.61", "O 3.18 -0.11 4.36 0.36"]}, "spin_on_all_atoms_by_element": {"HSE06": {"Hf": -0.01, "Mg": 0.0, "O": 1.03, "Y": 0.0, "Zr": -0.03}, "DD-PBE0": {"Hf": -0.01, "Mg": 0.0, "O": 1.03, "Y": 0.0, "Zr": -0.02}, "r²SCAN": {"Hf": -0.01, "Mg": 0.0, "O": 1.03, "Y": 0.0, "Zr": -0.02}, "PBEsol": {"Hf": 0.0, "Mg": 0.0, "O": 1.02, "Y": 0.0, "Zr": -0.02}}, "isotopes": {"²⁵Mg": {"I": "5/2", "γ/2π_MHz/T": -2.608, "Q_barn": 0.199, "natural_abundance_percent": 10.0, "tests_on_radicals": {"with s-like spin": {"all_electron_a_in_HSE06_MHz": -177, "VASP's_error_percent": {"HSE06": 0, "r²SCAN": -6, "PBEsol": 0}}, "VASP's_error_in_b_in_HSE06_percent": 1}}, "⁸⁹Y": {"I": "1/2", "γ/2π_MHz/T": -2.095, "natural_abundance_percent": 100.0, "tests_on_radicals": {"with pure d spin": "none", "with s-like spin": {"all_electron_a_in_HSE06_MHz": -782, "VASP's_error_percent": {"HSE06": 3, "r²SCAN": 4, "PBEsol": 3}}, "VASP's_error_in_b_in_HSE06_percent": 8}}, "¹⁷O": {"I": "5/2", "γ/2π_MHz/T": -5.774, "Q_barn": -0.0256, "natural_abundance_percent": 0.038, "tests_on_radicals": {"with s-like spin": {"all_electron_a_in_HSE06_MHz": -275, "VASP's_error_percent": {"HSE06": 3, "r²SCAN": 15, "PBEsol": 6}}, "with pure p spin": {"all_electron_a_in_HSE06_MHz": -58.8, "VASP's_error_percent": {"HSE06": 5, "r²SCAN": 69, "PBEsol": 19}}, "VASP's_error_in_b_in_HSE06_percent": 2}}, "⁹¹Zr": {"I": "5/2", "γ/2π_MHz/T": -3.975, "Q_barn": -0.176, "natural_abundance_percent": 11.22, "tests_on_radicals": {"with pure d spin": {"all_electron_a_in_HSE06_MHz": 241, "VASP's_error_percent": {"HSE06": 16, "r²SCAN": 58}}, "with s-like spin": {"all_electron_a_in_HSE06_MHz": -255, "VASP's_error_percent": {"HSE06": -12, "r²SCAN": -9, "PBEsol": -10}}, "VASP's_error_in_b_in_HSE06_percent": 0}}, "¹⁷⁷Hf": {"I": "7/2", "γ/2π_MHz/T": 1.728, "Q_barn": 3.37, "natural_abundance_percent": 18.6, "tests_on_radicals": {"with pure d spin": "none", "with s-like spin": {"all_electron_a_in_HSE06_MHz": 511, "VASP's_error_percent": {"HSE06": 10, "r²SCAN": 10, "PBEsol": 12}}, "VASP's_error_in_b_in_HSE06_percent": -7}}}, "about_the_shells": "No symmetry was imposed on the runs. The approximate point group has those of the crystal's operations that keep the nearby atoms within 0.07 Å (0.2 Å in a flexible network, if its bonds match), and the main spins and their couplings within 15%, in HSE06 or on a mesh if one was run. Spins and tensors are averaged over it, since the supercell and its k-point often have less symmetry than the defect. Where they split like nuclei by more than that, the group found is too low. A shell is the nuclei of one element that lie about as far from the defect's middle and whose principal values match within about 5% of the largest, by symmetry or by chance. Its values are their mean, and its place, neighbours and axis are those of one of them. Only the defect's own atoms, those with the most spin and the most strongly coupled are given, and none that lies nearly as close to the defect's image in the next cell. The values are for one frozen structure, whose spin can be gathered on fewer atoms than ESR finds. A real centre that hops or tunnels between like distortions shows their average, and one on another of the host's sites may differ.", "approximate_point_group": "C1", "shells": [{"nucleus": "²⁵Mg", "count": 1, "role": "the defect's own", "place_Å": "1.32 -1.56 -0.07", "from_the_nearest_atom_with_the_most_spin_Å": 3.04, "neighbours": "6 O at 1.98 to 2.32 Å", "spin_on_each_atom": {"HSE06": 0.001, "DD-PBE0": 0.001, "r²SCAN": 0.0, "PBEsol": 0.001}, "isotropic_a_MHz": {"HSE06": 0.37, "DD-PBE0": 0.36, "r²SCAN": 0.35, "PBEsol": 0.25}, "axial_b_MHz": {"HSE06": -0.12, "DD-PBE0": -0.12, "r²SCAN": -0.11, "PBEsol": -0.1}, "principal_values_in_HSE06_MHz": [0.5, 0.49, 0.13], "axis_of_b_in_HSE06": "0.18 0.46 0.87", "quadrupole_coupling_eQVzz/h_MHz": {"HSE06": 9.49, "DD-PBE0": 9.42, "r²SCAN": 9.52, "PBEsol": 8.93}, "η_in_HSE06": 0.43}, {"nucleus": "⁸⁹Y", "count": 1, "role": "the defect's own", "place_Å": "-1.32 1.56 0.07", "from_the_nearest_atom_with_the_most_spin_Å": 4.48, "neighbours": "7 O at 2.14 to 3.00 Å", "spin_on_each_atom": {"HSE06": 0.0, "DD-PBE0": 0.0, "r²SCAN": 0.0, "PBEsol": 0.001}, "isotropic_a_MHz": {"HSE06": 0.06, "DD-PBE0": 0.05, "r²SCAN": 0.07, "PBEsol": 0.13}, "axial_b_MHz": {"HSE06": -0.1, "DD-PBE0": -0.1, "r²SCAN": -0.14, "PBEsol": -0.19}, "principal_values_in_HSE06_MHz": [0.17, -0.14, 0.13], "axis_of_b_in_HSE06": "0.16 -0.47 0.87"}, {"nucleus": "¹⁷O", "count": 1, "role": "the one with the most spin in HSE06", "place_Å": "1.92 -0.23 2.60", "neighbours": "2 Zr at 2.09 to 2.10 Å, 1 O at 2.17 Å and 1 Hf at 2.63 Å", "spin_on_each_atom": {"HSE06": 0.614, "DD-PBE0": 0.599, "r²SCAN": 0.573, "PBEsol": 0.511}, "spin_in_its_sphere_in_HSE06": {"s": 0.01, "p": 0.517}, "isotropic_a_MHz": {"HSE06": -46.3, "DD-PBE0": -41.8, "r²SCAN": -77.7, "PBEsol": -27.3}, "core's_part_of_a_in_HSE06_MHz": 84.0, "axial_b_MHz": {"HSE06": -97.0, "DD-PBE0": -94.6, "r²SCAN": -90.8, "PBEsol": -78.5}, "principal_values_in_HSE06_MHz": [-240, 51.3, 50.0], "axis_of_b_in_HSE06": "0.51 0.26 0.82", "quadrupole_coupling_eQVzz/h_MHz": {"HSE06": -9.94, "DD-PBE0": -9.64, "r²SCAN": -9.05, "PBEsol": -7.65}, "η_in_HSE06": 0.19}, {"nucleus": "¹⁷O", "count": 1, "place_Å": "3.18 -0.11 4.36", "from_the_nearest_atom_with_the_most_spin_Å": 2.17, "neighbours": "2 Hf at 2.09 to 2.13 Å, 1 O at 2.17 Å and 1 Zr at 2.21 Å", "spin_on_each_atom": {"HSE06": 0.357, "DD-PBE0": 0.362, "r²SCAN": 0.363, "PBEsol": 0.365}, "spin_in_its_sphere_in_HSE06": {"s": 0.01, "p": 0.307}, "isotropic_a_MHz": {"HSE06": -60.9, "DD-PBE0": -56.7, "r²SCAN": -75.0, "PBEsol": -40.3}, "core's_part_of_a_in_HSE06_MHz": 50.4, "axial_b_MHz": {"HSE06": -58.8, "DD-PBE0": -59.4, "r²SCAN": -59.2, "PBEsol": -57.2}, "principal_values_in_HSE06_MHz": [-179, -2.28, -1.82], "axis_of_b_in_HSE06": "0.61 -0.20 0.77", "quadrupole_coupling_eQVzz/h_MHz": {"HSE06": -5.02, "DD-PBE0": -5.1, "r²SCAN": -5.02, "PBEsol": -4.94}, "η_in_HSE06": 0.14}, {"nucleus": "⁹¹Zr", "count": 1, "place_Å": "3.77 -1.20 2.53", "from_the_nearest_atom_with_the_most_spin_Å": 2.09, "neighbours": "7 O at 2.05 to 2.27 Å", "spin_on_each_atom": {"HSE06": -0.015, "DD-PBE0": -0.015, "r²SCAN": -0.014, "PBEsol": -0.011}, "spin_in_its_sphere_in_HSE06": {"s": -0.003, "p": -0.001, "d": -0.012}, "isotropic_a_MHz": {"HSE06": 14.0, "DD-PBE0": 12.7, "r²SCAN": 12.2, "PBEsol": 10.8}, "axial_b_MHz": {"HSE06": 0.47, "DD-PBE0": 0.45, "r²SCAN": 0.46, "PBEsol": 0.38}, "principal_values_in_HSE06_MHz": [14.9, 13.9, 13.2], "axis_of_b_in_HSE06": "-0.21 0.62 0.76", "quadrupole_coupling_eQVzz/h_MHz": {"HSE06": 25.1, "DD-PBE0": 25.4, "r²SCAN": 25.8, "PBEsol": 26.4}, "η_in_HSE06": 0.77}, {"nucleus": "¹⁷O", "count": 1, "place_Å": "-0.54 0.51 1.91", "from_the_nearest_atom_with_the_most_spin_Å": 2.66, "neighbours": "2 Zr at 2.03 to 2.06 Å and 1 Y at 2.25 Å", "spin_on_each_atom": {"HSE06": 0.025, "DD-PBE0": 0.027, "r²SCAN": 0.034, "PBEsol": 0.042}, "spin_in_its_sphere_in_HSE06": {"s": 0.001, "p": 0.023}, "isotropic_a_MHz": {"HSE06": -5.48, "DD-PBE0": -5.28, "r²SCAN": -7.26, "PBEsol": -4.54}, "core's_part_of_a_in_HSE06_MHz": 3.75, "axial_b_MHz": {"HSE06": -4.63, "DD-PBE0": -4.86, "r²SCAN": -5.88, "PBEsol": -6.73}, "principal_values_in_HSE06_MHz": [-14.7, -0.98, -0.71], "axis_of_b_in_HSE06": "0.89 -0.45 -0.01", "quadrupole_coupling_eQVzz/h_MHz": {"HSE06": 1.07, "DD-PBE0": 1.05, "r²SCAN": 1.04, "PBEsol": 0.95}, "η_in_HSE06": 0.35}, {"nucleus": "¹⁷⁷Hf", "count": 1, "place_Å": "1.42 -1.11 5.02", "from_the_nearest_atom_with_the_most_spin_Å": 2.63, "neighbours": "8 O at 2.04 to 2.63 Å", "spin_on_each_atom": {"HSE06": -0.009, "DD-PBE0": -0.009, "r²SCAN": -0.008, "PBEsol": -0.007}, "spin_in_its_sphere_in_HSE06": {"p": -0.001, "d": -0.008}, "isotropic_a_MHz": {"HSE06": -10.3, "DD-PBE0": -9.82, "r²SCAN": -9.31, "PBEsol": -7.85}, "axial_b_MHz": {"HSE06": -0.46, "DD-PBE0": -0.43, "r²SCAN": -0.4, "PBEsol": -0.23}, "principal_values_in_HSE06_MHz": [-11.3, -10.3, -9.5]}, {"nucleus": "⁹¹Zr", "count": 1, "place_Å": "1.01 1.66 2.64", "from_the_nearest_atom_with_the_most_spin_Å": 2.1, "neighbours": "7 O at 2.06 to 2.27 Å", "spin_on_each_atom": {"HSE06": -0.008, "DD-PBE0": -0.007, "r²SCAN": -0.008, "PBEsol": -0.005}, "spin_in_its_sphere_in_HSE06": {"s": -0.002, "d": -0.007}, "isotropic_a_MHz": {"HSE06": 9.09, "DD-PBE0": 8.55, "r²SCAN": 8.55, "PBEsol": 7.33}, "axial_b_MHz": {"HSE06": -0.63, "DD-PBE0": -0.61, "r²SCAN": -0.58, "PBEsol": -0.56}, "principal_values_in_HSE06_MHz": [10.3, 9.12, 7.84], "quadrupole_coupling_eQVzz/h_MHz": {"HSE06": -43.5, "DD-PBE0": -43.5, "r²SCAN": -43.0, "PBEsol": -43.1}, "η_in_HSE06": 0.26}], "agreement_between_methods": {"about": "Each is against HSE06. The overlap is 1 − Σ|s − s′|/Σ(|s| + |s′|) over all atoms, and is 1 where their spins are the same. The counts and the mean are over the shells above that have a principal value of 5 MHz or more in HSE06, and the mean is of the changes' sizes, in the principal value whose axis lies nearest to that of HSE06's largest. DD-PBE0 has nearly HSE06's share of exact exchange in this host, so their agreement is little test.", "DD-PBE0": {"overlap_of_the_atoms'_spins": 0.99, "shells_with_the_same_sign_of_a": "6 of 6", "same_strongest_shell": true, "mean_change_in_the_largest_principal_value_percent": 5}, "r²SCAN": {"overlap_of_the_atoms'_spins": 0.96, "shells_with_the_same_sign_of_a": "6 of 6", "same_strongest_shell": true, "mean_change_in_the_largest_principal_value_percent": 12}, "PBEsol": {"overlap_of_the_atoms'_spins": 0.9, "shells_with_the_same_sign_of_a": "6 of 6", "same_strongest_shell": true, "mean_change_in_the_largest_principal_value_percent": 21}}, "host_crystal": {"space_group": "Pc", "primitive_cell_Å": ["0.0000 5.0511 0.0000", "-0.0077 0.0000 5.0781", "5.2654 0.0000 -0.0080"], "supercell_matrix": [[-2, 1, -1], [1, -2, -1], [-1, -2, 1]], "nearest_image_Å": 12.5}, "run_times": ["a rough start in PBEsol or PBEsol+U, an HSE06 relaxation, and the couplings in HSE06 and then in the three other methods, in VASP (144 atoms): 12,661 s on 16 vCPUs (Intel Xeon)."]}